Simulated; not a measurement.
{"formula": "Ba2BiMnO6", "space_group": "Fm-3m", "property": "Bader charges", "method": {"name": "r²SCAN+U (U = 1.7 eV on Mn), with Bader's analysis of the density", "program": "our DFT code", "known_error": "In our tests on over 100 crystals, our DFT code's and VASP's mean charges of an element differed by 0.01 e in the median, and by about 0.3 e at most, in perchlorates, where our DFT code's match a calculation with all the electrons."}, "notes": ["A Bader charge is not an oxidation state: in a salt it's usually smaller, and in an alloy it also counts how the atoms share the space.", "Our own script averages the atoms' charges, and gives any maximum of the density on a bond between two like atoms of a non-metal or metalloid to those atoms.", "Electrons between the atoms, as in an electride, count as an atom's unless the density has a maximum there.", "The values leave out spin–orbit coupling.", "The remaining notes are on the crystal's structure and ground state.", "r²SCAN+U can choose the wrong magnetic order, or give one to a crystal that really has none."], "caution": "The crystal's structure or ground state is in some doubt; see the notes after the results.", "structure": {"cell": {"a": 8.247}, "sites": [["Ba", "8c", 0.25, 0.25, 0.25], ["Bi", "4a", 0, 0, 0], ["Mn", "4b", 0.5, 0.5, 0.5], ["O", "24e", 0.2608, 0, 0]], "relaxed_in": "r²SCAN+U (U = 1.7 eV on Mn)", "starting_structure": "a calculated one from the Alexandria database"}, "values": {"mean_charges_e": {"Ba": 1.59, "Bi": 2.38, "Mn": 1.92, "O": -1.25}, "mean_basin_volumes_Å3": {"Ba": 21.6, "Bi": 12.9, "Mn": 7.2, "O": 12.8}}, "ground_state": {"method": "r²SCAN+U", "program": "our DFT code", "energy_above_hull_meV_per_atom": 52, "magnetic_order": "antiferromagnetic"}, "notes_on_the_results": {"notes": ["The remaining notes are on the crystal's structure and ground state.", "The crystal comes out as a metal with its U, which suits insulators: a U favours moments, and an order of charges or orbitals that would open a gap can be missed."]}, "run_times": {"this_property": ["Our DFT code, r²SCAN+U single point with Bader charges (20 atoms, 392 k-points, spin-polarised): 41 s on 16 vCPUs (AMD EPYC)."]}}